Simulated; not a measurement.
{"series": "A radical breaks one of a surface atom's bonds (the etchant: X; the surface: Si(100)-(2×1), with one X on each dimer atom; the site: 1; the bond: to *Ge (a back bond); the atom's end groups: X₃; the atom's bonds to the solid: 1; the atom that the radical attacks: the reacting one; the earlier steps: 2 × X₂; the atom's replaced neighbours: 2 Ge)", "what_changes": "the halogen X", "about": "These values are gathered from the members' own records, and the series may have further members that aren't given here. A pair of members is compared in the methods that have both. The methods disagree on it if two put it in opposite orders, each by more than any stated margin, and it's otherwise too close to tell if one is within that margin. Signs are counted likewise. A percentage is null where the mean size is within the margin. Agreement between methods doesn't show that they're right.", "quantities": [{"quantity": "the largest rise on the whole way from the reactants to the products, any desorption included, in eV", "methods_and_checks": ["Plane-wave PAW DFT on slabs in the DFT code, with no zero-point terms. A learned potential proposed the structures, r²SCAN+rVV10 converged them, and any other method is a single point on those. For five abstractions of H from silanes and germane by H or Br atoms in the gas, whose measured activation energies are 0.03 to 0.22 eV, r²SCAN+rVV10 and HSE06-D3(BJ) gave no barrier, and CCSD(T) on r²SCAN+rVV10's paths was 67% too low, so all missed our mark. The highest step of one atom's removal didn't predict the measured activation energies of eight whole etches of Si and SiO₂, and missed our mark. Three of those, all by halogens or their atoms, had a stage for which no path to a stable product was found, and the other five were off by 0.8 eV on average (about 80%). RPBE has no dispersion term, so can put a state that dispersion binds, as it does a large adsorbed molecule, far too high. The methods' agreement is therefore also counted without it. A value “on a cluster” is a hybrid's on the slab, corrected to the named method on a cluster that is cut from it, and so isn't independent of that hybrid's."], "members": [{"member": "F", "note": "No saddle was found. Its own record lists a doubt. Earlier steps left its group in a pit, and the value includes the relief of any strain there.", "r²SCAN+rVV10": 0.52, "CCSD(T) on a cluster": 0.42, "HSE06-D3(BJ)": 0.43, "rev-vdW-DF2": 0.36, "RPBE": 0.0, "ωB97M-V on a cluster": 0.45}, {"member": "Cl", "note": "Its own record lists a doubt. Earlier steps left its group in a pit, and the value includes the relief of any strain there. Its layer is crowded, and the value includes that strain or its relief.", "r²SCAN+rVV10": 0.4, "CCSD(T) on a cluster": 0.58, "HSE06-D3(BJ)": 0.6, "rev-vdW-DF2": 0.31, "RPBE": 0.4, "ωB97M-V on a cluster": 0.62}], "agreement": {"margin": 0.03, "all methods but CCSD(T) on a cluster and RPBE and ωB97M-V on a cluster": {"on_each_member's_sign": {"agree": 2, "disagree": 0}, "on_each_pair's_order": {"agree": 0, "disagree": 1}}, "all methods": {"on_each_member's_sign": {"agree": 1, "disagree": 0, "too_close_to_tell": 1}, "on_each_pair's_order": {"agree": 0, "disagree": 1}}, "HSE06-D3(BJ) against r²SCAN+rVV10": {"on_each_member's_sign": {"agree": 2, "disagree": 0}, "on_each_pair's_order": {"agree": 0, "disagree": 1}, "mean_difference": 0.055, "mean_absolute_difference_as_percent_of_the_mean_size": 31.5, "mean_absolute_difference_in_changes_between_members_as_percent_of_their_mean_size": 241.7}, "rev-vdW-DF2 against r²SCAN+rVV10": {"on_each_member's_sign": {"agree": 2, "disagree": 0}, "on_each_pair's_order": {"agree": 1, "disagree": 0}, "mean_difference": -0.125, "mean_absolute_difference_as_percent_of_the_mean_size": 27.2, "mean_absolute_difference_in_changes_between_members_as_percent_of_their_mean_size": 58.3}, "CCSD(T) on a cluster against r²SCAN+rVV10": {"on_each_member's_sign": {"agree": 2, "disagree": 0}, "on_each_pair's_order": {"agree": 0, "disagree": 1}, "mean_difference": 0.04, "mean_absolute_difference_as_percent_of_the_mean_size": 30.4, "mean_absolute_difference_in_changes_between_members_as_percent_of_their_mean_size": 233.3}, "RPBE against r²SCAN+rVV10": {"on_each_member's_sign": {"agree": 1, "disagree": 0, "too_close_to_tell": 1}, "on_each_pair's_order": {"agree": 0, "disagree": 1}, "mean_difference": -0.26, "mean_absolute_difference_as_percent_of_the_mean_size": 56.5, "mean_absolute_difference_in_changes_between_members_as_percent_of_their_mean_size": 433.3}, "ωB97M-V on a cluster against r²SCAN+rVV10": {"on_each_member's_sign": {"agree": 2, "disagree": 0}, "on_each_pair's_order": {"agree": 0, "disagree": 1}, "mean_difference": 0.075, "mean_absolute_difference_as_percent_of_the_mean_size": 31.5, "mean_absolute_difference_in_changes_between_members_as_percent_of_their_mean_size": 241.7}}}, {"quantity": "the reaction energy, in eV", "methods_and_checks": ["Plane-wave PAW DFT on slabs in the DFT code, with no zero-point terms. A learned potential proposed the structures, r²SCAN+rVV10 converged them, and any other method is a single point on those. For five abstractions of H from silanes and germane by H or Br atoms in the gas, whose measured activation energies are 0.03 to 0.22 eV, r²SCAN+rVV10 and HSE06-D3(BJ) gave no barrier, and CCSD(T) on r²SCAN+rVV10's paths was 67% too low, so all missed our mark. The highest step of one atom's removal didn't predict the measured activation energies of eight whole etches of Si and SiO₂, and missed our mark. Three of those, all by halogens or their atoms, had a stage for which no path to a stable product was found, and the other five were off by 0.8 eV on average (about 80%). RPBE has no dispersion term, so can put a state that dispersion binds, as it does a large adsorbed molecule, far too high. The methods' agreement is therefore also counted without it. A value “on a cluster” is a hybrid's on the slab, corrected to the named method on a cluster that is cut from it, and so isn't independent of that hybrid's."], "members": [{"member": "F", "note": "Its own record lists a doubt. Earlier steps left its group in a pit, and the value includes the relief of any strain there.", "r²SCAN+rVV10": -4.33, "CCSD(T) on a cluster": -4.48, "HSE06-D3(BJ)": -4.25, "rev-vdW-DF2": -4.61, "RPBE": -5.2, "ωB97M-V on a cluster": -4.34}, {"member": "Cl", "note": "Its own record lists a doubt. Earlier steps left its group in a pit, and the value includes the relief of any strain there. Its layer is crowded, and the value includes that strain or its relief.", "r²SCAN+rVV10": -4.49, "HSE06-D3(BJ)": -4.19, "rev-vdW-DF2": -4.29, "RPBE": -5.94}], "agreement": {"margin": 0.03, "all methods but CCSD(T) on a cluster and RPBE and ωB97M-V on a cluster": {"on_each_member's_sign": {"agree": 2, "disagree": 0}, "on_each_pair's_order": {"agree": 0, "disagree": 1}}, "all methods": {"on_each_member's_sign": {"agree": 2, "disagree": 0}, "on_each_pair's_order": {"agree": 0, "disagree": 1}}, "HSE06-D3(BJ) against r²SCAN+rVV10": {"on_each_member's_sign": {"agree": 2, "disagree": 0}, "on_each_pair's_order": {"agree": 0, "disagree": 1}, "mean_difference": 0.19, "mean_absolute_difference_as_percent_of_the_mean_size": 4.3, "mean_absolute_difference_in_changes_between_members_as_percent_of_their_mean_size": 137.5}, "rev-vdW-DF2 against r²SCAN+rVV10": {"on_each_member's_sign": {"agree": 2, "disagree": 0}, "on_each_pair's_order": {"agree": 0, "disagree": 1}, "mean_difference": -0.04, "mean_absolute_difference_as_percent_of_the_mean_size": 5.4, "mean_absolute_difference_in_changes_between_members_as_percent_of_their_mean_size": 300.0}, "RPBE against r²SCAN+rVV10": {"on_each_member's_sign": {"agree": 2, "disagree": 0}, "on_each_pair's_order": {"agree": 1, "disagree": 0}, "mean_difference": -1.16, "mean_absolute_difference_as_percent_of_the_mean_size": 26.3, "mean_absolute_difference_in_changes_between_members_as_percent_of_their_mean_size": 362.5}}}]}